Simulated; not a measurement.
{"formula": "Sr2Ca2Mn3FeO12", "space_group": "Pm", "property": "orbital make-up of the electronic states", "method": {"name": "r²SCAN+U (U = 1.7 eV on Mn and 2.5 eV on Fe), with Löwdin's projections of the states", "program": "our DFT code", "known_error": "In our tests on eleven compounds of Cr to Ni, VASP's U, which acts on other orbitals than our DFT code's, gave the d states 1 to 9 points more of the valence edge, in one made the lowest empty state another band's, and moved the d states' centre up by up to 0.4 eV and the anion's p down by up to 0.6 in the five where those were compared, while another choice of orbitals often changes a share by 10 to 60% of itself."}, "notes": ["Our DFT code projects the states on free atoms' orbitals, made orthogonal by Löwdin's method, and our own script averages over energy, so counts and shares are approximate.", "A shell's centre is the mean energy of the middle 80% of its filled states, over all its element's atoms, and its marks are the means around their 10% and 90% points. Its count includes its share of the bonds, so a formally empty shell has one too.", "What a shell has below the lowest energy that is counted, as in the 2s bands of N, O and F, is left out, so its count can be short.", "Energies are from the Fermi level, and states are counted down to −12 eV. A shell may have gaps between its marks, so its centre is a mean and needn't be a level. Weight in a distant band can pull a mark far out, and the centre too.", "The U lowers the filled states of the shell that it acts on and raises the empty ones, so these figures depend on its size.", "Densities of states are of both spins, and are converged to about 5%, except beside narrow peaks and in dips. Those at the Fermi level are averaged over about 0.1 eV, so beside a steep edge they take in its tail.", "The rest of the states lies in shells that aren't named, such as most elements' outer s, or in no orbital, as between the atoms. Most metals' empty p shells aren't projected on, so their neighbours' counts and shares take in part of that weight.", "The empty d shells of Sr and Ca are projected on for the shares, and not for the counts.", "The d shells of Sr and Ca are wide enough to take in part of the neighbours' states, so their weight at the Fermi level can be too high.", "The remaining notes are on the crystal's structure and ground state.", "r²SCAN+U can choose the wrong magnetic order, or give one to a crystal that really has none."], "caution": "The crystal's structure or ground state is in some doubt; see the notes after the results.", "values": {"filled_shells": {"Mn 3d": {"electrons_per_atom": 4.8, "centre_eV": -4.16, "lower_mark_eV": -5.6, "upper_mark_eV": -1.2}, "Fe 3d": {"electrons_per_atom": 5.6, "centre_eV": -5.87, "lower_mark_eV": -7.1, "upper_mark_eV": -2.0}, "O 2p": {"electrons_per_atom": 5.1, "centre_eV": -2.52, "lower_mark_eV": -5.3, "upper_mark_eV": -0.6}}, "states_at_the_fermi_level_per_eV_per_atom": 0.058, "mean_states_per_eV_per_atom_in_ranges_from_the_fermi_level": {"−1.5 to 0 eV": 0.86, "−0.3 to 0 eV": 0.15, "0 to 0.3 eV": 0.05, "0 to 1.5 eV": 0.064}, "shares_at_the_fermi_level_percent": {"O 2p": 76, "Fe 3d": 13, "Mn 3d": 7, "the rest": 4}, "states_at_the_fermi_level_per_eV_per_atom_of_its_element": {"Sr 4d": 0.002, "Ca 3d": 0.002, "Mn 3d": 0.027, "Fe 3d": 0.15, "O 2p": 0.073}}, "structure": {"cell": {"a": 7.577, "b": 7.536, "c": 7.577, "beta": 90.03}, "sites": [["Sr", "1a", 0.0124, 0, 0.0004], ["Sr", "1a", 0.5101, 0, 0.0007], ["Sr", "1b", 0, 0.5, 0], ["Sr", "1b", 0.4917, 0.5, 0.5003], ["Ca", "1a", 0.0055, 0, 0.5004], ["Ca", "1a", 0.5027, 0, 0.5001], ["Ca", "1b", -0.0161, 0.5, 0.4996], ["Ca", "1b", 0.5023, 0.5, 0.0003], ["Mn", "2c", 0.2516, 0.2505, 0.2528], ["Mn", "2c", 0.2514, 0.2505, 0.7477], ["Mn", "2c", 0.7506, 0.2497, 0.2521], ["Fe", "2c", 0.7505, 0.2497, 0.7483], ["O", "1a", 0.2769, 0, 0.2264], ["O", "1a", 0.2748, 0, 0.7744], ["O", "1a", 0.7194, 0, 0.2726], ["O", "1a", 0.7246, 0, 0.7302], ["O", "1b", 0.2179, 0.5, 0.2873], ["O", "1b", 0.2192, 0.5, 0.7135], ["O", "1b", 0.7802, 0.5, 0.2436], ["O", "1b", 0.774, 0.5, 0.7574], ["O", "2c", 0.0012, 0.2218, 0.2742], ["O", "2c", 0.0027, 0.2252, 0.7267], ["O", "2c", 0.2757, 0.2153, 0.4999], ["O", "2c", 0.2374, 0.277, 0.0009], ["O", "2c", 0.4987, 0.2786, 0.7711], ["O", "2c", 0.5005, 0.2812, 0.2295], ["O", "2c", 0.7684, 0.2364, 0.0018], ["O", "2c", 0.732, 0.2639, 0.4993]], "relaxed_in": "r²SCAN+U (U = 1.7 eV on Mn and 2.5 eV on Fe)", "starting_structure": "a calculated one from the Materials Project"}, "ground_state": {"method": "r²SCAN+U", "program": "our DFT code", "energy_above_hull_meV_per_atom": 40, "magnetic_order": "ferrimagnetic"}, "notes_on_the_results": {"notes": ["Within 1.5 eV of the Fermi level the density of states, per eV and atom and averaged over about 0.1 eV, is highest (1.24) at −1.20 eV. It stays above half of that from −2.03 to −0.38 eV, which reaches beyond those 1.5 eV. Within 1.5 eV of the Fermi level it is lowest (0.036) at +0.65 eV.", "The remaining notes are on the crystal's structure and ground state.", "The electrons with a U may settle in several states, and this is the lowest that a search found in this cell.", "The crystal comes out as a metal with its U, which suits insulators: a U favours moments, and an order of charges or orbitals that would open a gap can be missed."]}, "run_times": {"this_property": ["Our DFT code, r²SCAN+U single point with density of states, 2 runs (40 atoms, 5×5×5 k-mesh, 9×9×9 k-mesh for the density of states, spin-polarised): 18 to 23 min each on 16 vCPUs (Intel Xeon).", "Of these, the runs added for the analysis of the shells (methods run: r²SCAN+U) used 4.9 vCPU-hours.", "Of these, the runs added for the analysis of the Fermi level (methods run: r²SCAN+U) used 6.0 vCPU-hours.", "A calculation may also rest on runs that weren't added for it."]}}